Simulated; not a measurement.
{"formula": "La2C2Bi", "space_group": "C2/c", "property": "plasma frequency and Fermi velocity", "method": {"name": "r²SCAN", "program": "The DFT code and BoltzTraP2 26.3.1", "known_error": "In our tests on 28 metals, its plasma frequencies missed the measured ones by 13% in the median and were mostly too high, most of all in the magnets Fe and FeSn, at 1.7 and 2.6 times the measured."}, "notes": ["BoltzTraP2 interpolated the bands from 262 irreducible k-points. The sums over the Fermi surface are at 300 K, without spin–orbit coupling. The plasma frequency is Drude's, unscreened. All electrons are taken to have one mean free path λ, which isn't calculated. Correlations that make electrons heavier are left out."], "structure": {"cell": {"a": 14.539, "b": 4.477, "c": 7.864, "beta": 102.29}, "sites": [["La", "8f", 0.1418, 0.1939, 0.1295], ["C", "8f", 0.2385, 0.3538, 0.5481], ["Bi", "4e", 0, 0.7003, 0.25]], "relaxed_in": "r²SCAN", "starting_structure": "a calculated one from the Alexandria database"}, "values": {"plasma_frequency_eV": 2.39, "rms_fermi_velocity_1e5_m_per_s": 3.42, "resistivity_times_mean_free_path_1e-16_ohm_m2": 31.2, "lowest_plasma_frequency_eV": 1.97, "highest_plasma_frequency_eV": 2.62, "resistivity_times_mean_free_path_along_best_axis_1e-16_ohm_m2": 24.8, "resistivity_times_mean_free_path_along_worst_axis_1e-16_ohm_m2": 46.4}, "ground_state": {"method": "r²SCAN", "program": "dft", "energy_above_hull_meV_per_atom": 93, "magnetic_order": "none"}, "notes_on_the_results": {"notes": ["The plasma frequency is 2.62 eV along b, 2.53 at 4° from the normal to the bc plane and 1.97 at 4° from c, with a root mean square of 2.39. On their own k-mesh, these sums have 0.47 states per eV and atom at the Fermi level.", "The resistivity times λ is 24.8 × 10⁻¹⁶ Ω m² along b, 29.2 at 3° from the normal to the bc plane and 46.4 at 3° from c, with a harmonic mean of 31.2."]}, "run_times": {"this_property": ["r²SCAN single point with band energies, 3 runs (10 atoms, 200 k-points): from 8 s (bands at 112 k-points) to 15 s (bands at 262 k-points) on 16 vCPUs (AMD EPYC), summing to 37 s.", "BoltzTraP2, band interpolation and Boltzmann transport, 2 runs (10 atoms, 5 bands): 3 s (112 irreducible k-points) and 3 s (262 irreducible k-points) on 4 vCPUs (AMD EPYC).", "Together these used 10 vCPU-minutes."]}}